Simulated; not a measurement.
{"property": "hyperfine couplings of a paramagnetic defect, as ESR and ENDOR would see them", "host": "zinc-blende GaP", "formula": "GaP", "defect": "Zn on a site of Ga next to a vacancy of P", "symbol": "Zn_Ga–v_P", "charge": 1, "spin_S": "1/2", "method": "Every coupling is calculated by DFT, and not measured, in the plane-wave PAW program VASP 6.6.1 (a patched build), with the tensors as in Szász, Hornos, Marsman and Gali (Phys. Rev. B 88, 075202). Each is under its method's name: the screened hybrid HSE06; DD-PBE0, an unscreened hybrid with a share of 1/ε∞ = 0.107 of exact exchange (with ε∞ from r²SCAN in our DFT code); the meta-GGA r²SCAN; or the GGA PBEsol. With less exact exchange a trapped carrier tends to spread further. The cell has 216 sites, on r²SCAN's lattice from our DFT code, with one mean-value k-point, a cutoff of 400 eV and the PAW files Ga_GW, P_GW and Zn_GW. The starting structure and the spin came from an earlier search over sites, shapes and spins, in r²SCAN and HSE06 in our DFT code. HSE06 relaxed it at that spin, aiming at forces under 0.05 eV/Å. Each method was then made self-consistent at that one structure and spin, from HSE06's orbitals. To show the one k-point's error, which is probably smaller in the hybrids, PBEsol was also run on a 2×2×2 Monkhorst–Pack mesh. It leaves out the frozen core's polarisation at Ga, P and Zn. No quadrupole coupling is given for Ga, as the field gradient there depends too much on the PAW file or on spin–orbit coupling. The calculation is scalar-relativistic, with no spin–orbit coupling, and so has no g shift and no orbital term. It has no vibrations either. Nuclear spins, moments and abundances are from EasySpin's table, after Stone (IAEA INDC(NDS)-0658 and 0650). For Zn the quadrupole moment is from Stone's later table (INDC(NDS)-0833).", "lab_check": "For nuclei other than transition-metal guests' own, the method passed its check against 73 measured couplings of 45 centres: HSE06's median error in a coupling's size was 7%, with 65 within 30%. DD-PBE0's was 7%, r²SCAN's 10% and PBEsol's 19%. HSE06's median error in 16 measured quadrupole couplings' sizes was 8%, and 58 of 71 centres had the point group of their source's model. Signs weren't checked, and many of the measured values were read from abstracts or from others' tables. Another 8 measured centres have no finished calculation.", "known_error": "In tests in HSE06 on a few centres, the largest coupling of the atom with the most spin changed by up to 7% in a cell twice as large (5 centres, in SiC, AlN, Si₃N₄ and HfO₂), by up to 3% with a higher cutoff and finer grids (9 centres), and by under 1% when relaxed further (10). In the first two of those tests, weaker couplings changed by up to 11% and 6%. All of those were at the Γ point. For five more centres in smaller cells of InGaZnO₄, In₂O₃ and ZnO, three of them at a mean-value point, the higher cutoff and finer grids changed none by over 4%. In narrower gaps the spin reaches further, and the errors are larger: for Se⁺ in Si, in PBEsol, 512 sites on a mesh changed the nearest Si's coupling by about 20%, and a weaker one by over a factor of two. Each PAW file was tested on a few small radicals or free ions, against all-electron X2C in PySCF in the same functional, with the coupling's operator by our own code. Each isotope below has VASP's error in a for the worst test with s-like spin, and for the worst with pure p or d spin, whose a comes from polarisation alone, where there was such a test. Those errors are percentages of the all-electron HSE06 value, and a positive one lies on the side away from zero. With p or d spin, much of r²SCAN's and PBEsol's difference from HSE06 in a is this error in the core's treatment, so b and the atoms' spins compare the functionals more fairly. The field gradients weren't tested in that way. Quadrupole couplings of B, Zn, Ga, Ge and In may be somewhat off. Searching 61 defects again, with three times the random moves, found a lower state at 7 of their 183 stable charges (4%).", "definitions": "Couplings are for H = S·A·I, with the state's whole spin S, and include the sign of the isotope's magnetic moment. The isotropic part a is the contact term. The axial part b is half of the dipolar principal value of largest size, so an axial tensor has a + 2b along its axis and a − b across it. At g = 2, 28.0 MHz splits a line by 1 mT. Vzz is the electric field gradient's principal value of largest size, and η is |Vxx − Vyy|/|Vzz|. In the methods other than HSE06, b and Vzz are from the principal values whose axes lie nearest to HSE06's. An atom's spin is the net spin, in electrons, of all the space that is nearer to it than to any other atom, so a vacancy's is shared among its neighbours. The parts by angular momentum are those within its PAW sphere, which misses much of a diffuse orbital and can take in some of a neighbour's. Places are in Å from the defect's middle. They and the axes are in the Cartesian frame of the primitive cell below. A small v is a vacancy.", "notes": ["In the search this charge was never the lowest, at any Fermi level in the gap, so it would be seen only out of equilibrium, as after light or irradiation."], "structure_in_HSE06": {"in_words": "One Zn lies 0.35 Å from a 4-fold site of Ga, with 3 P at 2.30 Å. A 4-fold site of P is empty, 2.71 Å from the Zn.", "atoms_as_element_x_y_z_spin": ["Zn 0.78 -0.78 0.78 0.05", "P -0.82 -1.95 1.95 0.00", "P 1.95 0.82 1.95 0.00", "P 1.95 -1.95 -0.82 0.00", "Ga -2.27 -0.70 -2.27 0.21", "Ga -2.28 2.27 0.70 0.21", "Ga 0.71 2.29 -2.29 0.21"]}, "spin_on_all_atoms_by_element": {"HSE06": {"Ga": 0.73, "P": 0.22, "Zn": 0.05}, "DD-PBE0": {"Ga": 0.71, "P": 0.24, "Zn": 0.05}, "r²SCAN": {"Ga": 0.72, "P": 0.24, "Zn": 0.04}, "PBEsol": {"Ga": 0.69, "P": 0.26, "Zn": 0.05}, "PBEsol on the mesh": {"Ga": 0.68, "P": 0.27, "Zn": 0.06}}, "isotopes": {"⁶⁷Zn": {"I": "5/2", "γ/2π_MHz/T": 2.669, "Q_barn": 0.122, "natural_abundance_percent": 4.1, "tests_on_radicals": {"with s-like spin": {"all_electron_a_in_HSE06_MHz": 577, "VASP's_error_percent": {"HSE06": -2, "r²SCAN": -1, "PBEsol": 0}}, "VASP's_error_in_b_in_HSE06_percent": 3}}, "⁶⁹Ga": {"I": "3/2", "γ/2π_MHz/T": 10.248, "Q_barn": 0.171, "natural_abundance_percent": 60.108, "tests_on_radicals": {"with s-like spin": {"all_electron_a_in_HSE06_MHz": 1783, "VASP's_error_percent": {"HSE06": 1, "r²SCAN": -4, "PBEsol": 1}}, "with pure p spin": {"all_electron_a_in_HSE06_MHz": -310, "VASP's_error_percent": {"HSE06": 6, "r²SCAN": 39, "PBEsol": 2}}, "VASP's_error_in_b_in_HSE06_percent": 3}}, "³¹P": {"I": "1/2", "γ/2π_MHz/T": 17.251, "natural_abundance_percent": 100.0, "tests_on_radicals": {"with s-like spin": {"all_electron_a_in_HSE06_MHz": 1159, "VASP's_error_percent": {"HSE06": 2, "r²SCAN": -4, "PBEsol": 3}}, "with pure p spin": {"all_electron_a_in_HSE06_MHz": 131, "VASP's_error_percent": {"HSE06": 14, "r²SCAN": -21, "PBEsol": 31}}, "VASP's_error_in_b_in_HSE06_percent": -1}}}, "about_the_shells": "No symmetry was imposed on the runs. The approximate point group has those of the crystal's operations that keep the nearby atoms within 0.07 Å (0.2 Å in a flexible network, if its bonds match), and the main spins and their couplings within 15%, in HSE06 or on a mesh if one was run. Spins and tensors are averaged over it, since the supercell and its k-point often have less symmetry than the defect. Where they split like nuclei by more than that, the group found is too low. A shell is the nuclei of one element that lie about as far from the defect's middle and whose principal values match within about 5% of the largest, by symmetry or by chance. Its values are their mean, and its place, neighbours and axis are those of one of them. Only the defect's own atoms, those with the most spin and the most strongly coupled are given, and none that lies nearly as close to the defect's image in the next cell. The values are for one frozen structure, whose spin can be gathered on fewer atoms than ESR finds. A real centre that hops or tunnels between like distortions shows their average, and one on another of the host's sites may differ.", "approximate_point_group": "C3v", "shells": [{"nucleus": "⁶⁷Zn", "count": 1, "role": "the defect's own", "place_Å": "0.78 -0.78 0.78", "from_the_nearest_atom_with_the_most_spin_Å": 4.32, "neighbours": "3 P at 2.30 Å", "spin_on_each_atom": {"HSE06": 0.051, "DD-PBE0": 0.049, "r²SCAN": 0.043, "PBEsol": 0.05, "PBEsol on the mesh": 0.055}, "spin_in_its_sphere_in_HSE06": {"s": 0.001, "p": 0.006}, "isotropic_a_MHz": {"HSE06": 1.9, "DD-PBE0": 2.51, "r²SCAN": 2.71, "PBEsol": 3.59, "PBEsol on the mesh": 2.52}, "axial_b_MHz": {"HSE06": 1.08, "DD-PBE0": 1.14, "r²SCAN": 1.03, "PBEsol": 1.22, "PBEsol on the mesh": 1.45}, "principal_values_in_HSE06_MHz": [4.06, 0.81, 0.81], "axis_of_b_in_HSE06": "0.58 -0.58 0.58", "quadrupole_coupling_eQVzz/h_MHz": {"HSE06": 48.6, "DD-PBE0": 48.2, "r²SCAN": 48.3, "PBEsol": 47.1, "PBEsol on the mesh": 46.4}, "η_in_HSE06": 0.0}, {"nucleus": "⁶⁹Ga", "count": 3, "role": "the one with the most spin in HSE06", "place_Å": "-2.27 -0.70 -2.27", "neighbours": "3 P at 2.32 Å", "spin_on_each_atom": {"HSE06": 0.21, "DD-PBE0": 0.201, "r²SCAN": 0.205, "PBEsol": 0.192, "PBEsol on the mesh": 0.188}, "spin_in_its_sphere_in_HSE06": {"s": 0.01, "p": 0.089, "d": 0.002}, "isotropic_a_MHz": {"HSE06": 125, "DD-PBE0": 117, "r²SCAN": 129, "PBEsol": 104, "PBEsol on the mesh": 94.1}, "axial_b_MHz": {"HSE06": 36.1, "DD-PBE0": 36.3, "r²SCAN": 37.8, "PBEsol": 35.5, "PBEsol on the mesh": 34.6}, "principal_values_in_HSE06_MHz": [197, 89.3, 88.6], "axis_of_b_in_HSE06": "0.58 0.56 0.58"}, {"nucleus": "⁶⁹Ga", "count": 6, "place_Å": "3.32 4.88 -2.15", "from_the_nearest_atom_with_the_most_spin_Å": 3.68, "neighbours": "4 P at 2.36 to 2.39 Å", "spin_on_each_atom": {"HSE06": 0.007, "DD-PBE0": 0.007, "r²SCAN": 0.007, "PBEsol": 0.008, "PBEsol on the mesh": 0.007}, "spin_in_its_sphere_in_HSE06": {"s": 0.002, "p": 0.003, "d": 0.001}, "isotropic_a_MHz": {"PBEsol": 32.2, "PBEsol on the mesh": 23.7}, "axial_b_MHz": {"HSE06": 1.74, "DD-PBE0": 1.75, "r²SCAN": 1.89, "PBEsol": 1.67, "PBEsol on the mesh": 1.67}, "principal_values_in_HSE06_MHz": [34.7, 29.8, 29.2], "axis_of_b_in_HSE06": "-0.40 -0.45 0.80"}, {"nucleus": "⁶⁹Ga", "count": 3, "place_Å": "-4.89 4.89 0.59", "from_the_nearest_atom_with_the_most_spin_Å": 3.7, "neighbours": "4 P at 2.36 to 2.39 Å", "spin_on_each_atom": {"HSE06": 0.008, "DD-PBE0": 0.008, "r²SCAN": 0.008, "PBEsol": 0.008, "PBEsol on the mesh": 0.008}, "spin_in_its_sphere_in_HSE06": {"s": 0.002, "p": 0.004, "d": 0.002}, "isotropic_a_MHz": {"HSE06": 23.4, "DD-PBE0": 22.3, "r²SCAN": 22.1, "PBEsol": 21.1, "PBEsol on the mesh": 24.2}, "axial_b_MHz": {"HSE06": 2.02, "DD-PBE0": 2.03, "r²SCAN": 2.19, "PBEsol": 1.93, "PBEsol on the mesh": 1.86}, "principal_values_in_HSE06_MHz": [27.4, 21.6, 21.1], "axis_of_b_in_HSE06": "-0.51 0.51 0.69"}, {"nucleus": "³¹P", "count": 3, "place_Å": "-3.52 0.81 -3.52", "from_the_nearest_atom_with_the_most_spin_Å": 2.32, "neighbours": "4 Ga at 2.32 to 2.39 Å", "spin_on_each_atom": {"HSE06": 0.023, "DD-PBE0": 0.024, "r²SCAN": 0.024, "PBEsol": 0.024, "PBEsol on the mesh": 0.023}, "spin_in_its_sphere_in_HSE06": {"s": 0.001, "p": 0.009, "d": 0.002}, "isotropic_a_MHz": {"HSE06": 9.02, "DD-PBE0": 6.78, "r²SCAN": 15.0, "PBEsol": 5.19, "PBEsol on the mesh": 5.31}, "axial_b_MHz": {"HSE06": 7.46, "DD-PBE0": 7.8, "r²SCAN": 8.21, "PBEsol": 7.6, "PBEsol on the mesh": 6.93}, "principal_values_in_HSE06_MHz": [23.9, 2.46, 0.67], "axis_of_b_in_HSE06": "0.67 -0.31 0.67"}, {"nucleus": "³¹P", "count": 3, "place_Å": "-6.24 0.79 -6.24", "from_the_nearest_atom_with_the_most_spin_Å": 5.8, "neighbours": "4 Ga at 2.36 Å", "spin_on_each_atom": {"HSE06": 0.008, "DD-PBE0": 0.008, "r²SCAN": 0.009, "PBEsol": 0.009, "PBEsol on the mesh": 0.008}, "spin_in_its_sphere_in_HSE06": {"s": 0.001, "p": 0.004}, "isotropic_a_MHz": {"HSE06": 13.8, "DD-PBE0": 13.5, "r²SCAN": 15.9, "PBEsol": 14.1, "PBEsol on the mesh": 16.2}, "axial_b_MHz": {"HSE06": 2.87, "DD-PBE0": 3.18, "r²SCAN": 3.31, "PBEsol": 3.5, "PBEsol on the mesh": 2.78}, "principal_values_in_HSE06_MHz": [19.5, 11.0, 10.8], "axis_of_b_in_HSE06": "0.66 -0.37 0.66"}, {"nucleus": "³¹P", "count": 6, "place_Å": "4.67 6.24 -0.78", "from_the_nearest_atom_with_the_most_spin_Å": 5.79, "neighbours": "4 Ga at 2.36 Å", "spin_on_each_atom": {"HSE06": 0.004, "DD-PBE0": 0.005, "r²SCAN": 0.005, "PBEsol": 0.005, "PBEsol on the mesh": 0.007}, "spin_in_its_sphere_in_HSE06": {"s": 0.001, "p": 0.002}, "isotropic_a_MHz": {"PBEsol": 18.5, "PBEsol on the mesh": 13.6}, "axial_b_MHz": {"HSE06": 1.29, "DD-PBE0": 1.42, "r²SCAN": 1.47, "PBEsol": 1.48, "PBEsol on the mesh": 2.22}, "principal_values_in_HSE06_MHz": [18.6, 15.1, 14.4], "axis_of_b_in_HSE06": "0.59 0.48 0.65"}, {"nucleus": "³¹P", "count": 6, "place_Å": "-0.75 -1.95 -3.50", "from_the_nearest_atom_with_the_most_spin_Å": 2.32, "neighbours": "4 Ga at 2.32 to 2.39 Å", "spin_on_each_atom": {"HSE06": 0.013, "DD-PBE0": 0.014, "r²SCAN": 0.013, "PBEsol": 0.014, "PBEsol on the mesh": 0.015}, "spin_in_its_sphere_in_HSE06": {"p": 0.003, "d": 0.002}, "isotropic_a_MHz": {"HSE06": 5.0, "DD-PBE0": 4.18, "r²SCAN": 8.82, "PBEsol": 3.29, "PBEsol on the mesh": 2.27}, "axial_b_MHz": {"HSE06": 3.4, "DD-PBE0": 3.7, "r²SCAN": 3.76, "PBEsol": 3.5, "PBEsol on the mesh": 4.39}, "principal_values_in_HSE06_MHz": [11.8, 2.38, 0.81], "axis_of_b_in_HSE06": "-0.25 0.64 0.73"}], "agreement_between_methods": {"about": "Each is against HSE06. The overlap is 1 − Σ|s − s′|/Σ(|s| + |s′|) over all atoms, and is 1 where their spins are the same. The counts and the mean are over the shells above that have a principal value of 5 MHz or more in HSE06, and the mean is of the changes' sizes, in the principal value whose axis lies nearest to that of HSE06's largest.", "DD-PBE0": {"overlap_of_the_atoms'_spins": 0.97, "shells_with_the_same_sign_of_a": "7 of 7", "same_strongest_shell": true, "mean_change_in_the_largest_principal_value_percent": 3}, "r²SCAN": {"overlap_of_the_atoms'_spins": 0.98, "shells_with_the_same_sign_of_a": "7 of 7", "same_strongest_shell": true, "mean_change_in_the_largest_principal_value_percent": 14}, "PBEsol": {"overlap_of_the_atoms'_spins": 0.94, "shells_with_the_same_sign_of_a": "7 of 7", "same_strongest_shell": true, "mean_change_in_the_largest_principal_value_percent": 11}}, "host_crystal": {"space_group": "F-43m", "primitive_cell_Å": ["2.7260 -2.7260 0.0000", "-2.7260 0.0000 -2.7260", "2.7260 2.7260 0.0000"], "supercell_matrix": [[-3, -6, -3], [-3, 0, 3], [-3, 0, -3]], "nearest_image_Å": 16.4}, "run_times": ["a rough start in PBEsol or PBEsol+U, an HSE06 relaxation, and the couplings in HSE06 and then in the three other methods, and in PBEsol on a mesh, in VASP (215 atoms): 8,562 s on 32 vCPUs (AMD EPYC)."]}